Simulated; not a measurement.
{"series": "H₂ molecules in amorphous In–Ga–Zn oxides in which Zn is 1/2 of the cations", "what_changes": "how much of the rest is Ga, in place of In, and the rate of cooling where the members' names differ in it", "about": "These values are gathered from the members' own records, and the series may have further members that aren't given here. A pair of members is compared in the methods that have both. The methods disagree on it if two put it in opposite orders, each by more than any stated margin, and it's otherwise too close to tell if one is within that margin. Signs are counted likewise. A percentage is null where the mean size is within the margin. Agreement between methods doesn't show that they're right.", "quantities": [{"quantity": "the mean over sites of the formation energy at charge 0, where H₂ stays whole, in eV", "methods_and_checks": ["Plane-wave PAW DFT, in periodic amorphous cells of about 72 metal atoms that a learned potential quenched and r²SCAN relaxed. r²SCAN found the structures, and the hybrids are single points there. DD-PBE0 has 1/ε∞ of exact exchange, and HISS is a double range-separated hybrid. \"HSE06, relaxed\" is no single point, but has each structure converged again in HSE06. At each charge DFT relaxed starting structures about the site, and for a full shell that stayed there a learned potential proposed more. The lowest form at the site was taken, which needn't be the lowest in the cell. Where hops were searched, it then settled, step by step, into any lower minimum that it reaches with its electrons kept, either over less than 0.2 eV or, if that minimum is no hop away, by a way no higher than its lowest hop. Values are for the settled form unless they say otherwise. Only intact H₂ was searched, and a split pair may lie lower. Its turning is treated as a harmonic vibration, which is crude in a wide void. A formation energy has the Fermi level at the conduction edge, counts O from ½O₂ and H from ½H₂ at rest, and has Kumagai and Oba's correction for a charge's images. A level (q/q′) is the Fermi level at which those charges tie. Levels are counted from the same method's conduction edge in the perfect cell, with its atoms at rest, so a negative one is in the gap and a positive one in the band. A site that has no such form, as one that traps nothing, has no value. Two sites of a cell that give the same values, as where they lead to one form, count once. The methods share their sites, so they can agree on a difference that is only the sites' scatter, and the margin is only about one standard error of a difference. From each method's conduction edge, 29 levels lay on average 0.57 eV higher in r²SCAN than in the RPA with G₀W₀'s edge, and 0.40 higher in HSE06 (19 and 14% of G₀W₀'s gap). DD-PBE0's and HISS's differed from the RPA's by 2 and 5% of it (root mean squares), though their gaps are 17% wider. In a larger sample r²SCAN's offset from the RPA was about 60% greater in Ga₂O₃ than in In-rich films, and HSE06's 35% (from seven and eight levels), so both probably understate a fall in levels with Ga. Shallow forms may ionise in a larger cell, and are commonest in films with little Ga. We found no measured energy of H₂ in such a film, so that is unchecked. In crystalline ZnO, r²SCAN's harmonic H–H stretch was 1.4% under the one that measured lines imply."], "members": [{"member": "In:Ga:Zn = 1:0:1, cooled at 10 K/ps", "note": "Over 7 of 7 sites, with a standard error of about 0.04.", "r²SCAN": 0.18, "HSE06": 0.29, "DD-PBE0": 0.28, "HISS": 0.21, "HSE06, relaxed": 0.29}, {"member": "In:Ga:Zn = 5:1:6, cooled at 10 K/ps", "note": "Over 6 of 7 sites, with a standard error of about 0.05.", "r²SCAN": 0.16, "HSE06": 0.27, "DD-PBE0": 0.26, "HISS": 0.21, "HSE06, relaxed": 0.28}, {"member": "In:Ga:Zn = 2:1:3, cooled at 10 K/ps", "note": "Over 6 of 7 sites, with a standard error of about 0.06.", "r²SCAN": 0.23, "HSE06": 0.33, "DD-PBE0": 0.32, "HISS": 0.26, "HSE06, relaxed": 0.34}, {"member": "In:Ga:Zn = 1:1:2, cooled at 30 K/ps", "note": "Over 7 of 8 sites, with a standard error of about 0.06.", "r²SCAN": 0.11, "HSE06": 0.21, "DD-PBE0": 0.2, "HISS": 0.15, "HSE06, relaxed": 0.21}, {"member": "In:Ga:Zn = 0:1:1, cooled at 10 K/ps", "note": "Over 8 of 8 sites, with a standard error of about 0.04.", "r²SCAN": 0.12, "HSE06": 0.23, "DD-PBE0": 0.21, "HISS": 0.17, "HSE06, relaxed": 0.23}], "agreement": {"margin": 0.09, "all methods": {"on_each_member's_sign": {"agree": 5, "disagree": 0}, "on_each_pair's_order": {"agree": 1, "disagree": 0, "too_close_to_tell": 9}}, "HSE06 against r²SCAN": {"on_each_member's_sign": {"agree": 5, "disagree": 0}, "on_each_pair's_order": {"agree": 2, "disagree": 0, "too_close_to_tell": 8}, "mean_difference": 0.106, "mean_absolute_difference_as_percent_of_the_mean_size": 66.3, "mean_absolute_difference_in_changes_between_members_as_percent_of_their_mean_size": null}, "DD-PBE0 against r²SCAN": {"on_each_member's_sign": {"agree": 5, "disagree": 0}, "on_each_pair's_order": {"agree": 2, "disagree": 0, "too_close_to_tell": 8}, "mean_difference": 0.094, "mean_absolute_difference_as_percent_of_the_mean_size": 58.8, "mean_absolute_difference_in_changes_between_members_as_percent_of_their_mean_size": null}, "HISS against r²SCAN": {"on_each_member's_sign": {"agree": 5, "disagree": 0}, "on_each_pair's_order": {"agree": 1, "disagree": 0, "too_close_to_tell": 9}, "mean_difference": 0.04, "mean_absolute_difference_as_percent_of_the_mean_size": 25.0, "mean_absolute_difference_in_changes_between_members_as_percent_of_their_mean_size": null}, "HSE06, relaxed against r²SCAN": {"on_each_member's_sign": {"agree": 5, "disagree": 0}, "on_each_pair's_order": {"agree": 2, "disagree": 0, "too_close_to_tell": 8}, "mean_difference": 0.11, "mean_absolute_difference_as_percent_of_the_mean_size": 68.8, "mean_absolute_difference_in_changes_between_members_as_percent_of_their_mean_size": null}}}, {"quantity": "the mean over sites of the barrier of the lowest hop found at charge 0 (from H₂ to one H on metal and a hydroxyl), in eV", "methods_and_checks": ["Plane-wave PAW DFT, in periodic amorphous cells of about 72 metal atoms that a learned potential quenched and r²SCAN relaxed. r²SCAN found the structures, and the hybrids are single points there. DD-PBE0 has 1/ε∞ of exact exchange, and HISS is a double range-separated hybrid. \"HSE06, relaxed\" is no single point, but has each structure converged again in HSE06. At each charge DFT relaxed starting structures about the site, and for a full shell that stayed there a learned potential proposed more. The lowest form at the site was taken, which needn't be the lowest in the cell. Where hops were searched, it then settled, step by step, into any lower minimum that it reaches with its electrons kept, either over less than 0.2 eV or, if that minimum is no hop away, by a way no higher than its lowest hop. Values are for the settled form unless they say otherwise. Only intact H₂ was searched, and a split pair may lie lower. Its turning is treated as a harmonic vibration, which is crude in a wide void. A hop moves an O or H by over 1.5 Å to another site, or changes what an H is bonded to. It keeps any trapped electrons at every minimum and saddle on its way, and in r²SCAN has a barrier back of at least 0.15 eV. Its barrier is r²SCAN's highest saddle over the start, with no zero-point energy or correction for images. Where it has several, those within 0.1 eV of that one were tested too, and some lower ones, as where its prefactor is large. Its rate adds the waiting time over any of them that lengthens the wait by a quarter or more in some method. An untested one may still be the slowest. A rate is along that one way, and counts no time in any minimum but the start. A hop's end may fall further. A single hop may be undone, so these aren't the activation energies of diffusion. A hop is a site's lowest of its sort in r²SCAN, even where the defect would sooner ionise. A site has no value where none of that sort was converged, and may have none where its search suggests a lower one, so those that have one needn't be typical. Nor has it one in a method in which the hop is shallow, with a filled level at its start or a counted saddle over the conduction edge or within 0.3 eV of it. Two sites of a cell that give the same values, as where they lead to one form, count once. The methods share their sites, so they can agree on a difference that is only the sites' scatter, and the margin is only about one standard error of a difference. Against the RPA at the same structures, 36 barriers of defects with H were on average 12% lower in r²SCAN, and 7 to 8% in HSE06 and DD-PBE0, while HISS's scattered by 12%. For 24 of bare vacancies, the root mean square difference was 5% in HSE06 and DD-PBE0, 10% in r²SCAN and 14% in HISS. Converged again in cells eight times as large, in r²SCAN at the lower cutoff, 61 barriers moved by 0.10 eV (root mean square; 12% of their mean), and most where the defect rearranges the film widely. Nine more had saddles whose filled level lay over r²SCAN's conduction edge or within 0.3 eV of it, and at least four of those ionised. Even with their electrons kept at the defect, the nine fell by 25% on average (17% in HSE06 at those structures), and two by over 75%. We found no measured barrier or rate that is known to be this defect's, so these values are unchecked. Models of films' anneals and transistors' drift that were built on like calculations have missed their tests against measurements."], "members": [{"member": "In:Ga:Zn = 1:0:1, cooled at 10 K/ps", "note": "Over 7 of 7 sites, with a standard error of about 0.07.", "r²SCAN": 0.41, "HSE06": 0.42, "DD-PBE0": 0.42, "HISS": 0.51, "HSE06, relaxed": 0.42}, {"member": "In:Ga:Zn = 5:1:6, cooled at 10 K/ps", "note": "Over 6 of 7 sites, with a standard error of about 0.10.", "r²SCAN": 0.42, "HSE06": 0.43, "DD-PBE0": 0.44, "HISS": 0.54, "HSE06, relaxed": 0.44}, {"member": "In:Ga:Zn = 2:1:3, cooled at 10 K/ps", "note": "Over 6 of 7 sites, with a standard error of about 0.07.", "r²SCAN": 0.51, "HSE06": 0.5, "DD-PBE0": 0.51, "HISS": 0.56, "HSE06, relaxed": 0.51}, {"member": "In:Ga:Zn = 1:1:2, cooled at 30 K/ps", "note": "Over 7 of 8 sites, with a standard error of about 0.03.", "r²SCAN": 0.5, "HSE06": 0.51, "DD-PBE0": 0.52, "HISS": 0.57, "HSE06, relaxed": 0.51}, {"member": "In:Ga:Zn = 0:1:1, cooled at 10 K/ps", "note": "Over 8 of 8 sites, with a standard error of about 0.13.", "r²SCAN": 0.63, "HSE06": 0.65, "DD-PBE0": 0.68, "HISS": 0.75, "HSE06, relaxed": 0.65}], "agreement": {"margin": 0.19, "all methods": {"on_each_member's_sign": {"agree": 5, "disagree": 0}, "on_each_pair's_order": {"agree": 2, "disagree": 0, "too_close_to_tell": 8}}, "HSE06 against r²SCAN": {"on_each_member's_sign": {"agree": 5, "disagree": 0}, "on_each_pair's_order": {"agree": 2, "disagree": 0, "too_close_to_tell": 8}, "mean_difference": 0.008, "mean_absolute_difference_as_percent_of_the_mean_size": 2.4, "mean_absolute_difference_in_changes_between_members_as_percent_of_their_mean_size": null}, "DD-PBE0 against r²SCAN": {"on_each_member's_sign": {"agree": 5, "disagree": 0}, "on_each_pair's_order": {"agree": 2, "disagree": 0, "too_close_to_tell": 8}, "mean_difference": 0.02, "mean_absolute_difference_as_percent_of_the_mean_size": 4.0, "mean_absolute_difference_in_changes_between_members_as_percent_of_their_mean_size": null}, "HISS against r²SCAN": {"on_each_member's_sign": {"agree": 5, "disagree": 0}, "on_each_pair's_order": {"agree": 2, "disagree": 0, "too_close_to_tell": 8}, "mean_difference": 0.092, "mean_absolute_difference_as_percent_of_the_mean_size": 18.6, "mean_absolute_difference_in_changes_between_members_as_percent_of_their_mean_size": null}, "HSE06, relaxed against r²SCAN": {"on_each_member's_sign": {"agree": 5, "disagree": 0}, "on_each_pair's_order": {"agree": 2, "disagree": 0, "too_close_to_tell": 8}, "mean_difference": 0.012, "mean_absolute_difference_as_percent_of_the_mean_size": 2.4, "mean_absolute_difference_in_changes_between_members_as_percent_of_their_mean_size": null}}}, {"quantity": "the mean over sites of log10 of the rate per second of the lowest hop found at charge 0 (from H₂ to one H on metal and a hydroxyl), at 400 °C", "methods_and_checks": ["Plane-wave PAW DFT, in periodic amorphous cells of about 72 metal atoms that a learned potential quenched and r²SCAN relaxed. r²SCAN found the structures, and the hybrids are single points there. DD-PBE0 has 1/ε∞ of exact exchange, and HISS is a double range-separated hybrid. \"HSE06, relaxed\" is no single point, but has each structure converged again in HSE06. At each charge DFT relaxed starting structures about the site, and for a full shell that stayed there a learned potential proposed more. The lowest form at the site was taken, which needn't be the lowest in the cell. Where hops were searched, it then settled, step by step, into any lower minimum that it reaches with its electrons kept, either over less than 0.2 eV or, if that minimum is no hop away, by a way no higher than its lowest hop. Values are for the settled form unless they say otherwise. Only intact H₂ was searched, and a split pair may lie lower. Its turning is treated as a harmonic vibration, which is crude in a wide void. A hop moves an O or H by over 1.5 Å to another site, or changes what an H is bonded to. It keeps any trapped electrons at every minimum and saddle on its way, and in r²SCAN has a barrier back of at least 0.15 eV. Its barrier is r²SCAN's highest saddle over the start, with no zero-point energy or correction for images. Where it has several, those within 0.1 eV of that one were tested too, and some lower ones, as where its prefactor is large. Its rate adds the waiting time over any of them that lengthens the wait by a quarter or more in some method. An untested one may still be the slowest. A rate is along that one way, and counts no time in any minimum but the start. A hop's end may fall further. A single hop may be undone, so these aren't the activation energies of diffusion. A hop is a site's lowest of its sort in r²SCAN, even where the defect would sooner ionise. A site has no value where none of that sort was converged, and may have none where its search suggests a lower one, so those that have one needn't be typical. Nor has it one in a method in which the hop is shallow, with a filled level at its start or a counted saddle over the conduction edge or within 0.3 eV of it. Rates are from harmonic transition-state theory with quantum modes and no thermal expansion, times Skodje and Truhlar's tunnelling factor for a parabolic barrier. A prefactor is one saddle's rate divided by exp(−barrier/kT), so it includes the zero-point energy, which the barrier leaves out. Every method's rate has r²SCAN's prefactor, in which any other mode within 15 cm⁻¹ of zero counts as 15. Two sites of a cell that give the same values, as where they lead to one form, count once. The methods share their sites, so they can agree on a difference that is only the sites' scatter, and the margin is only about one standard error of a difference. Against the RPA at the same structures, 36 barriers of defects with H were on average 12% lower in r²SCAN, and 7 to 8% in HSE06 and DD-PBE0, while HISS's scattered by 12%. For 24 of bare vacancies, the root mean square difference was 5% in HSE06 and DD-PBE0, 10% in r²SCAN and 14% in HISS. Converged again in cells eight times as large, in r²SCAN at the lower cutoff, 61 barriers moved by 0.10 eV (root mean square; 12% of their mean), and most where the defect rearranges the film widely. Nine more had saddles whose filled level lay over r²SCAN's conduction edge or within 0.3 eV of it, and at least four of those ionised. Even with their electrons kept at the defect, the nine fell by 25% on average (17% in HSE06 at those structures), and two by over 75%. We found no measured barrier or rate that is known to be this defect's, so these values are unchecked. Models of films' anneals and transistors' drift that were built on like calculations have missed their tests against measurements."], "members": [{"member": "In:Ga:Zn = 1:0:1, cooled at 10 K/ps", "note": "Over 7 of 7 sites, with a standard error of about 0.57.", "r²SCAN": 9.5, "HSE06": 9.4, "DD-PBE0": 9.4, "HISS": 8.7, "HSE06, relaxed": 9.4}, {"member": "In:Ga:Zn = 5:1:6, cooled at 10 K/ps", "note": "Over 6 of 7 sites, with a standard error of about 0.61.", "r²SCAN": 9.6, "HSE06": 9.5, "DD-PBE0": 9.5, "HISS": 8.7, "HSE06, relaxed": 9.5}, {"member": "In:Ga:Zn = 2:1:3, cooled at 10 K/ps", "note": "Over 6 of 7 sites, with a standard error of about 0.56.", "r²SCAN": 8.9, "HSE06": 9.0, "DD-PBE0": 8.9, "HISS": 8.5, "HSE06, relaxed": 8.9}, {"member": "In:Ga:Zn = 1:1:2, cooled at 30 K/ps", "note": "Over 7 of 8 sites, with a standard error of about 0.52.", "r²SCAN": 8.4, "HSE06": 8.3, "DD-PBE0": 8.3, "HISS": 7.8, "HSE06, relaxed": 8.3}, {"member": "In:Ga:Zn = 0:1:1, cooled at 10 K/ps", "note": "Over 8 of 8 sites, with a standard error of about 0.88.", "r²SCAN": 7.3, "HSE06": 7.2, "DD-PBE0": 7.0, "HISS": 6.4, "HSE06, relaxed": 7.2}], "agreement": {"margin": 1.25, "all methods": {"on_each_member's_sign": {"agree": 5, "disagree": 0}, "on_each_pair's_order": {"agree": 3, "disagree": 0, "too_close_to_tell": 7}}, "HSE06 against r²SCAN": {"on_each_member's_sign": {"agree": 5, "disagree": 0}, "on_each_pair's_order": {"agree": 3, "disagree": 0, "too_close_to_tell": 7}, "mean_difference": -0.06, "mean_absolute_difference_as_percent_of_the_mean_size": 1.1, "mean_absolute_difference_in_changes_between_members_as_percent_of_their_mean_size": null}, "DD-PBE0 against r²SCAN": {"on_each_member's_sign": {"agree": 5, "disagree": 0}, "on_each_pair's_order": {"agree": 3, "disagree": 0, "too_close_to_tell": 7}, "mean_difference": -0.12, "mean_absolute_difference_as_percent_of_the_mean_size": 1.4, "mean_absolute_difference_in_changes_between_members_as_percent_of_their_mean_size": null}, "HISS against r²SCAN": {"on_each_member's_sign": {"agree": 5, "disagree": 0}, "on_each_pair's_order": {"agree": 3, "disagree": 0, "too_close_to_tell": 7}, "mean_difference": -0.72, "mean_absolute_difference_as_percent_of_the_mean_size": 8.2, "mean_absolute_difference_in_changes_between_members_as_percent_of_their_mean_size": null}, "HSE06, relaxed against r²SCAN": {"on_each_member's_sign": {"agree": 5, "disagree": 0}, "on_each_pair's_order": {"agree": 3, "disagree": 0, "too_close_to_tell": 7}, "mean_difference": -0.08, "mean_absolute_difference_as_percent_of_the_mean_size": 0.9, "mean_absolute_difference_in_changes_between_members_as_percent_of_their_mean_size": null}}}, {"quantity": "the mean over sites of the barrier of the lowest hop found at charge 0 (H₂ moves to another place), in eV", "methods_and_checks": ["Plane-wave PAW DFT, in periodic amorphous cells of about 72 metal atoms that a learned potential quenched and r²SCAN relaxed. r²SCAN found the structures, and the hybrids are single points there. DD-PBE0 has 1/ε∞ of exact exchange, and HISS is a double range-separated hybrid. \"HSE06, relaxed\" is no single point, but has each structure converged again in HSE06. At each charge DFT relaxed starting structures about the site, and for a full shell that stayed there a learned potential proposed more. The lowest form at the site was taken, which needn't be the lowest in the cell. Where hops were searched, it then settled, step by step, into any lower minimum that it reaches with its electrons kept, either over less than 0.2 eV or, if that minimum is no hop away, by a way no higher than its lowest hop. Values are for the settled form unless they say otherwise. Only intact H₂ was searched, and a split pair may lie lower. Its turning is treated as a harmonic vibration, which is crude in a wide void. A hop moves an O or H by over 1.5 Å to another site, or changes what an H is bonded to. It keeps any trapped electrons at every minimum and saddle on its way, and in r²SCAN has a barrier back of at least 0.15 eV. Its barrier is r²SCAN's highest saddle over the start, with no zero-point energy or correction for images. Where it has several, those within 0.1 eV of that one were tested too, and some lower ones, as where its prefactor is large. Its rate adds the waiting time over any of them that lengthens the wait by a quarter or more in some method. An untested one may still be the slowest. A rate is along that one way, and counts no time in any minimum but the start. A hop's end may fall further. A single hop may be undone, so these aren't the activation energies of diffusion. A hop is a site's lowest of its sort in r²SCAN, even where the defect would sooner ionise. A site has no value where none of that sort was converged, and may have none where its search suggests a lower one, so those that have one needn't be typical. Nor has it one in a method in which the hop is shallow, with a filled level at its start or a counted saddle over the conduction edge or within 0.3 eV of it. Two sites of a cell that give the same values, as where they lead to one form, count once. The methods share their sites, so they can agree on a difference that is only the sites' scatter, and the margin is only about one standard error of a difference. Against the RPA at the same structures, 36 barriers of defects with H were on average 12% lower in r²SCAN, and 7 to 8% in HSE06 and DD-PBE0, while HISS's scattered by 12%. For 24 of bare vacancies, the root mean square difference was 5% in HSE06 and DD-PBE0, 10% in r²SCAN and 14% in HISS. Converged again in cells eight times as large, in r²SCAN at the lower cutoff, 61 barriers moved by 0.10 eV (root mean square; 12% of their mean), and most where the defect rearranges the film widely. Nine more had saddles whose filled level lay over r²SCAN's conduction edge or within 0.3 eV of it, and at least four of those ionised. Even with their electrons kept at the defect, the nine fell by 25% on average (17% in HSE06 at those structures), and two by over 75%. We found no measured barrier or rate that is known to be this defect's, so these values are unchecked. Models of films' anneals and transistors' drift that were built on like calculations have missed their tests against measurements."], "members": [{"member": "In:Ga:Zn = 1:0:1, cooled at 10 K/ps", "note": "Over 6 of 7 sites, with a standard error of about 0.13.", "r²SCAN": 1.13, "HSE06": 1.09, "DD-PBE0": 1.09, "HISS": 1.07, "HSE06, relaxed": 1.09}, {"member": "In:Ga:Zn = 5:1:6, cooled at 10 K/ps", "note": "Over 6 of 7 sites, with a standard error of about 0.14.", "r²SCAN": 1.05, "HSE06": 1.06, "DD-PBE0": 1.06, "HISS": 1.09, "HSE06, relaxed": 1.05}, {"member": "In:Ga:Zn = 2:1:3, cooled at 10 K/ps", "note": "Over 6 of 7 sites, with a standard error of about 0.15.", "r²SCAN": 1.03, "HSE06": 1.03, "DD-PBE0": 1.03, "HISS": 1.04, "HSE06, relaxed": 1.03}, {"member": "In:Ga:Zn = 1:1:2, cooled at 30 K/ps", "note": "Over 7 of 8 sites, with a standard error of about 0.17.", "r²SCAN": 0.89, "HSE06": 0.9, "DD-PBE0": 0.9, "HISS": 0.93, "HSE06, relaxed": 0.9}, {"member": "In:Ga:Zn = 0:1:1, cooled at 10 K/ps", "note": "Over 8 of 8 sites, with a standard error of about 0.15.", "r²SCAN": 0.76, "HSE06": 0.75, "DD-PBE0": 0.75, "HISS": 0.77, "HSE06, relaxed": 0.75}], "agreement": {"margin": 0.24, "all methods": {"on_each_member's_sign": {"agree": 5, "disagree": 0}, "on_each_pair's_order": {"agree": 3, "disagree": 0, "too_close_to_tell": 7}}, "HSE06 against r²SCAN": {"on_each_member's_sign": {"agree": 5, "disagree": 0}, "on_each_pair's_order": {"agree": 3, "disagree": 0, "too_close_to_tell": 7}, "mean_difference": -0.006, "mean_absolute_difference_as_percent_of_the_mean_size": 1.4, "mean_absolute_difference_in_changes_between_members_as_percent_of_their_mean_size": null}, "DD-PBE0 against r²SCAN": {"on_each_member's_sign": {"agree": 5, "disagree": 0}, "on_each_pair's_order": {"agree": 3, "disagree": 0, "too_close_to_tell": 7}, "mean_difference": -0.006, "mean_absolute_difference_as_percent_of_the_mean_size": 1.4, "mean_absolute_difference_in_changes_between_members_as_percent_of_their_mean_size": null}, "HISS against r²SCAN": {"on_each_member's_sign": {"agree": 5, "disagree": 0}, "on_each_pair's_order": {"agree": 3, "disagree": 0, "too_close_to_tell": 7}, "mean_difference": 0.008, "mean_absolute_difference_as_percent_of_the_mean_size": 3.3, "mean_absolute_difference_in_changes_between_members_as_percent_of_their_mean_size": null}, "HSE06, relaxed against r²SCAN": {"on_each_member's_sign": {"agree": 5, "disagree": 0}, "on_each_pair's_order": {"agree": 3, "disagree": 0, "too_close_to_tell": 7}, "mean_difference": -0.008, "mean_absolute_difference_as_percent_of_the_mean_size": 1.2, "mean_absolute_difference_in_changes_between_members_as_percent_of_their_mean_size": null}}}, {"quantity": "the mean over sites of log10 of the rate per second of the lowest hop found at charge 0 (H₂ moves to another place), at 400 °C", "methods_and_checks": ["Plane-wave PAW DFT, in periodic amorphous cells of about 72 metal atoms that a learned potential quenched and r²SCAN relaxed. r²SCAN found the structures, and the hybrids are single points there. DD-PBE0 has 1/ε∞ of exact exchange, and HISS is a double range-separated hybrid. \"HSE06, relaxed\" is no single point, but has each structure converged again in HSE06. At each charge DFT relaxed starting structures about the site, and for a full shell that stayed there a learned potential proposed more. The lowest form at the site was taken, which needn't be the lowest in the cell. Where hops were searched, it then settled, step by step, into any lower minimum that it reaches with its electrons kept, either over less than 0.2 eV or, if that minimum is no hop away, by a way no higher than its lowest hop. Values are for the settled form unless they say otherwise. Only intact H₂ was searched, and a split pair may lie lower. Its turning is treated as a harmonic vibration, which is crude in a wide void. A hop moves an O or H by over 1.5 Å to another site, or changes what an H is bonded to. It keeps any trapped electrons at every minimum and saddle on its way, and in r²SCAN has a barrier back of at least 0.15 eV. Its barrier is r²SCAN's highest saddle over the start, with no zero-point energy or correction for images. Where it has several, those within 0.1 eV of that one were tested too, and some lower ones, as where its prefactor is large. Its rate adds the waiting time over any of them that lengthens the wait by a quarter or more in some method. An untested one may still be the slowest. A rate is along that one way, and counts no time in any minimum but the start. A hop's end may fall further. A single hop may be undone, so these aren't the activation energies of diffusion. A hop is a site's lowest of its sort in r²SCAN, even where the defect would sooner ionise. A site has no value where none of that sort was converged, and may have none where its search suggests a lower one, so those that have one needn't be typical. Nor has it one in a method in which the hop is shallow, with a filled level at its start or a counted saddle over the conduction edge or within 0.3 eV of it. Rates are from harmonic transition-state theory with quantum modes and no thermal expansion, times Skodje and Truhlar's tunnelling factor for a parabolic barrier. A prefactor is one saddle's rate divided by exp(−barrier/kT), so it includes the zero-point energy, which the barrier leaves out. Every method's rate has r²SCAN's prefactor, in which any other mode within 15 cm⁻¹ of zero counts as 15. Two sites of a cell that give the same values, as where they lead to one form, count once. The methods share their sites, so they can agree on a difference that is only the sites' scatter, and the margin is only about one standard error of a difference. Against the RPA at the same structures, 36 barriers of defects with H were on average 12% lower in r²SCAN, and 7 to 8% in HSE06 and DD-PBE0, while HISS's scattered by 12%. For 24 of bare vacancies, the root mean square difference was 5% in HSE06 and DD-PBE0, 10% in r²SCAN and 14% in HISS. Converged again in cells eight times as large, in r²SCAN at the lower cutoff, 61 barriers moved by 0.10 eV (root mean square; 12% of their mean), and most where the defect rearranges the film widely. Nine more had saddles whose filled level lay over r²SCAN's conduction edge or within 0.3 eV of it, and at least four of those ionised. Even with their electrons kept at the defect, the nine fell by 25% on average (17% in HSE06 at those structures), and two by over 75%. We found no measured barrier or rate that is known to be this defect's, so these values are unchecked. Models of films' anneals and transistors' drift that were built on like calculations have missed their tests against measurements."], "members": [{"member": "In:Ga:Zn = 1:0:1, cooled at 10 K/ps", "note": "Over 6 of 7 sites, with a standard error of about 1.36.", "r²SCAN": 3.6, "HSE06": 3.9, "DD-PBE0": 3.9, "HISS": 4.0, "HSE06, relaxed": 3.9}, {"member": "In:Ga:Zn = 5:1:6, cooled at 10 K/ps", "note": "Over 5 of 7 sites, with a standard error of about 1.23.", "r²SCAN": 5.2, "HSE06": 5.0, "DD-PBE0": 5.0, "HISS": 4.7, "HSE06, relaxed": 5.1}, {"member": "In:Ga:Zn = 2:1:3, cooled at 10 K/ps", "note": "Over 6 of 7 sites, with a standard error of about 1.27.", "r²SCAN": 4.5, "HSE06": 4.6, "DD-PBE0": 4.6, "HISS": 4.5, "HSE06, relaxed": 4.6}, {"member": "In:Ga:Zn = 1:1:2, cooled at 30 K/ps", "note": "Over 7 of 8 sites, with a standard error of about 1.41.", "r²SCAN": 5.5, "HSE06": 5.4, "DD-PBE0": 5.4, "HISS": 5.2, "HSE06, relaxed": 5.4}, {"member": "In:Ga:Zn = 0:1:1, cooled at 10 K/ps", "note": "Over 8 of 8 sites, with a standard error of about 1.34.", "r²SCAN": 6.2, "HSE06": 6.3, "DD-PBE0": 6.3, "HISS": 6.1, "HSE06, relaxed": 6.3}], "agreement": {"margin": 2.0, "all methods": {"on_each_member's_sign": {"agree": 5, "disagree": 0}, "on_each_pair's_order": {"agree": 1, "disagree": 0, "too_close_to_tell": 9}}, "HSE06 against r²SCAN": {"on_each_member's_sign": {"agree": 5, "disagree": 0}, "on_each_pair's_order": {"agree": 1, "disagree": 0, "too_close_to_tell": 9}, "mean_difference": 0.04, "mean_absolute_difference_as_percent_of_the_mean_size": 3.2, "mean_absolute_difference_in_changes_between_members_as_percent_of_their_mean_size": null}, "DD-PBE0 against r²SCAN": {"on_each_member's_sign": {"agree": 5, "disagree": 0}, "on_each_pair's_order": {"agree": 1, "disagree": 0, "too_close_to_tell": 9}, "mean_difference": 0.04, "mean_absolute_difference_as_percent_of_the_mean_size": 3.2, "mean_absolute_difference_in_changes_between_members_as_percent_of_their_mean_size": null}, "HISS against r²SCAN": {"on_each_member's_sign": {"agree": 5, "disagree": 0}, "on_each_pair's_order": {"agree": 1, "disagree": 0, "too_close_to_tell": 9}, "mean_difference": -0.1, "mean_absolute_difference_as_percent_of_the_mean_size": 5.2, "mean_absolute_difference_in_changes_between_members_as_percent_of_their_mean_size": null}, "HSE06, relaxed against r²SCAN": {"on_each_member's_sign": {"agree": 5, "disagree": 0}, "on_each_pair's_order": {"agree": 1, "disagree": 0, "too_close_to_tell": 9}, "mean_difference": 0.06, "mean_absolute_difference_as_percent_of_the_mean_size": 2.8, "mean_absolute_difference_in_changes_between_members_as_percent_of_their_mean_size": null}}}]}